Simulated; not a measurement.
{"formula": "Ba2ZnO3", "space_group": "C2/c", "property": "Seebeck coefficient against doping and temperature", "of": {"carriers": "holes"}, "method": {"name": "Boltzmann equation at a constant relaxation time, on r²SCAN's bands with spin–orbit coupling", "program": "The DFT code and BoltzTraP2 26.3.1", "known_error": "In our only tests with gaps over 1 eV in r²SCAN, on three oxides and TiCoSb, whose gaps reach 2.2 eV, it fell short of all 14 measured coefficients, typically by a third. Our checks add no k-points between the lines that a note describes, so a value can occasionally be off by several times what they show, above all where many bands cross near an edge, as in a supercell."}, "notes": ["Each mass is that of one parabolic band with as many holes and the same conductivity or Seebeck coefficient.", "While one sign of carrier conducts, the coefficient depends on how the relaxation time changes with energy, and not on its length. The second set of values has scattering in proportion to the density of states, which in doped crystals missed measurements by more, nearly always falling short, and sometimes had the wrong sign.", "Doping only moves the Fermi level in the static crystal's bands, which is crude at 10²¹ per cm³. Phonon drag and polarons are left out, and whether the crystal can be so doped or so heated isn't calculated.", "The remaining notes are on the crystal's structure and ground state.", "The gap in r²SCAN is typically 20 to 30% too narrow, by our tests."], "caution": "Some of these results are doubtful; see the notes after them.", "structure": {"cell": {"a": 5.849, "b": 11.374, "c": 12.585, "beta": 93.29}, "sites": [["Ba", "8f", 0.2336, 0.2051, 0.3474], ["Ba", "8f", 0.2409, 0.1037, 0.925], ["Zn", "8f", 0.2294, 0.4983, 0.8362], ["O", "4e", 0, 0.003, 0.25], ["O", "4e", 0, 0.4063, 0.25], ["O", "8f", 0.1818, 0.3297, 0.8669], ["O", "8f", 0.2271, 0.0985, 0.5352]], "relaxed_in": "r²SCAN", "starting_structure": "a measured one from the Crystallography Open Database"}, "values": {"net_doping_per_cm3": [1e+18, 1e+19, 1e+20, 1e+21], "seebeck_coefficient_microvolt_per_K": {"300 K": [722, 523, 326, 131], "600 K": [772, 574, 375, 175], "900 K": [798, 600, 401, 201]}, "seebeck_coefficient_with_scattering_by_density_of_states_microvolt_per_K": {"300 K": [700, 502, 308, 134], "600 K": [761, 562, 364, 164], "900 K": [783, 585, 386, 184]}, "seebeck_coefficient_by_axis_microvolt_per_K": {"best conducting": {"300 K": [725, 527, 329, 130], "600 K": [766, 567, 368, 166], "900 K": [787, 589, 390, 188]}, "second": {"300 K": [692, 494, 300, 163], "600 K": [850, 652, 456, 270], "900 K": [878, 679, 481, 280]}, "third": {"300 K": [664, 466, 270, 96], "600 K": [776, 578, 382, 205], "900 K": [850, 651, 454, 266]}}, "conductivity_over_relaxation_time_1e18_per_ohm_m_s": {"300 K": [0.0085, 0.085, 0.84, 7.7], "600 K": [0.007, 0.07, 0.69, 6.5], "900 K": [0.0056, 0.056, 0.56, 5.2]}, "conductivity_over_relaxation_time_by_axis_1e18_per_ohm_m_s": {"best conducting": {"300 K": [0.023, 0.23, 2.3, 22], "600 K": [0.019, 0.19, 1.9, 17], "900 K": [0.015, 0.15, 1.4, 13]}, "second": {"300 K": [0.0014, 0.014, 0.14, 0.99], "600 K": [0.0015, 0.015, 0.15, 1.6], "900 K": [0.0018, 0.018, 0.18, 1.9]}, "third": {"300 K": [0.00072, 0.0072, 0.068, 0.43], "600 K": [0.00046, 0.0046, 0.045, 0.4], "900 K": [0.00043, 0.0043, 0.042, 0.41]}}, "fermi_level_below_the_valence_band_top_eV": {"300 K": [-0.16, -0.1, -0.04, 0.04], "600 K": [-0.36, -0.25, -0.12, 0.01], "900 K": [-0.59, -0.41, -0.23, -0.04]}, "conductivity_mass_in_electron_masses": {"300 K": [3.3, 3.3, 3.4, 3.6], "600 K": [4.0, 4.0, 4.1, 4.4], "900 K": [5.0, 5.0, 5.1, 5.4]}, "seebeck_mass_in_electron_masses": {"300 K": [5.9, 5.9, 5.8, 5.0], "600 K": [4.3, 4.3, 4.3, 3.8], "900 K": [3.5, 3.5, 3.5, 3.2]}, "highest_power_factor_over_relaxation_time_1e10_W_per_m_K2_s": {"300 K": 15, "600 K": 20, "900 K": 21}, "doping_at_that_power_factor_per_cm3": {"300 K": 6e+20, "600 K": 9e+20, "900 K": 1e+21}, "seebeck_coefficient_at_that_power_factor_microvolt_per_K": {"300 K": 176, "600 K": 188, "900 K": 201}, "gap_of_these_bands_eV": 3.44}, "ground_state": {"method": "r²SCAN", "program": "dft", "energy_above_hull_meV_per_atom": 0, "magnetic_order": "none"}, "notes_on_the_results": {"notes": ["The bands have a gap of 3.44 eV, against a gap of 3.44 eV without spin–orbit coupling.", "The sums count the calculated bands' states within 1.2 eV of the band edges, with BoltzTraP2's limit on the Fermi function's argument (fd._FD_XMAX) set to 60. For the second set, our script finds the mean squared velocity at each energy in bins of 0.005 meV, on up to eight randomly shifted k-meshes.", "BoltzTraP2 interpolated the bands from 359 k-points that symmetry leaves distinct, and misses further points near the edges by about 1 meV. The crystal's lattice planes lie up to 12.6 Å apart, so each k-point near a band edge was put on a line of 12 across the zone, at right angles to those planes. As a check, the sums were repeated with lines of half as many, and with a Fourier series that is smoother from one line to the next, each time with other random shifts. That changes the given tables of Seebeck coefficients and conductivities by 5% or less, with a coefficient's size taken as at least 86 μV/K and at most 500.", "The values without an axis are for grains of all orientations side by side. In so low a symmetry the axes are the conductivity's principal ones, which are found anew at each doping and temperature. It can conduct under 5% as well along the second and along the third as it does at best, so the coefficient there is of little use.", "The highest power factor is sought among the dopings of 10¹⁷ to 10²¹ per cm³ that give the coefficient the carriers' own sign, and leave the Fermi level within 0.5 eV of the gap. At 900 K it is still rising at one of those limits."]}, "run_times": {"this_property": ["r²SCAN+SOC single point with band energies, 5 runs (24 atoms, 24 k-points): from 32 s (bands at 26 k-points) to 5.1 min (bands at 121 k-points) on 16 vCPUs, summing to 11 min.", "BoltzTraP2, band interpolation and Boltzmann transport, 3 runs (24 atoms, 26 bands): from 26 s (359 irreducible k-points) to 29 s (230 irreducible k-points) on 4 vCPUs (AMD EPYC), summing to 84 s.", "Together these used 3.1 vCPU-hours."]}}